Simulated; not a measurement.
{"formula": "Sr4BiI5", "space_group": "C2/m", "property": "point defect", "of": {"defect": "C on Bi's site"}, "method": {"name": "DD-RSH-CAM supercell at one k-point, with the atoms held where r²SCAN+rVV10 left them after a search in PBEsol, and corrected for its size", "program": "VASP 6.6.1, with our DFT code for the band gap and the permittivities, and pydefect 0.10.1 for the correction", "known_error": "Four deep acceptors' levels were 0.4 to 1.2 eV deeper than measured."}, "notes": ["Charges from +1 to −1 were calculated, in a supercell of 50 atoms whose images lie 12.5 Å apart. There, at one mean-value k-point, away from Γ, VASP relaxed eight defect structures with PBEsol, and then, with r²SCAN+rVV10, the best at each charge that the defect held. A relaxation stops, often at its first step in the second functional, once it is predicted to gain under 4 meV more in the first or 8 meV in the second, and that gain is counted. One that runs out of steps may have up to 50 meV left. The size correction (after Kumagai and Oba) uses a static permittivity of 6.2 to 8.0 by axis.", "Only the nearest neighbours are listed, so longer bonds may be left out.", "The remaining notes are on the crystal's structure and ground state.", "Without spin–orbit coupling, the gap in r²SCAN+rVV10 of a compound of Pb, Bi or Po can be far wider than the real one, as it is in PbTe and Bi₂Te₃.", "With spin–orbit coupling a gap in r²SCAN+rVV10 is usually too narrow, so it needn't be nearer the real one than the gap without."], "structure": {"cell": {"a": 20.584, "b": 4.78, "c": 9.294, "beta": 106.03}, "sites": [["Sr", "4i", 0.1651, 0, 0.1063], ["Sr", "4i", 0.4955, 0, 0.7559], ["Bi", "2a", 0, 0, 0], ["I", "2c", 0, 0, 0.5], ["I", "4i", 0.3322, 0, 0.1509], ["I", "4i", 0.3278, 0, 0.6485]], "relaxed_in": "r²SCAN+rVV10", "starting_structure": "a calculated one from the Open Quantum Materials Database"}, "values": {"host_band_gap_eV": 2.7, "stable_charges": [0, -1], "further_charges_may_be_stable": true, "transition_levels": [{"charges": "0/-1", "above_valence_band_eV": 1.14, "below_conduction_band_eV": 1.56}]}, "ground_state": {"method": "r²SCAN+rVV10", "program": "our DFT code", "energy_above_hull_meV_per_atom": 7, "magnetic_order": "none"}, "repeats": [{"of": "the study of a defect in DD-RSH-CAM", "report": ["Our DFT code repeated one DD-RSH-CAM run for each charge that counts, on the structure that was picked from VASP's runs, with its own PAW files. Counting from the valence-band top, it has (0/−1) at 1.13 eV (1.14 eV). VASP's values are in brackets. The gap, the step from the supercell's k-point to the true valence-band top and the permittivity weren't repeated. Our DFT code's orbitals weren't examined, so VASP's runs decide which states count.", "VASP finds no donor level, and the states that our DFT code repeated give none."], "run_times": {"this_calculation": ["Our DFT code, DD-RSH-CAM single point, 3 runs (50 atoms, 1 k-point): from 17 min to 48 min (spin-polarised) on 16 vCPUs (Intel Xeon), summing to 83 min.", "pydefect, finite-size charge corrections: 4 s on 4 vCPUs (Intel Xeon).", "Our DFT code, r²SCAN+rVV10 single point with band energies (10 atoms, 48 k-points, bands at 26 k-points): 10 s on 16 vCPUs (Intel Xeon).", "Together these used 22 vCPU-hours."]}}], "notes_on_the_results": {"notes": ["VASP then ran DD-RSH-CAM on three of the defect's structures and on the perfect cell, with the atoms held. Those are the states that were stable in r²SCAN or might become so, and the hybrid hasn't tested any other charge. The valence-band top is the perfect cell's highest level, moved by r²SCAN's step from its k-point to the true top, and the gap of 2.7 eV is DD-RSH-CAM's by our DFT code. These values leave out spin–orbit coupling, which narrows the ground state's gap by 0.28 eV. DD-RSH-CAM's share of exact exchange falls from 100% at short range to 24% at long range, which is the inverse of the crystal's electronic permittivity, and is half way between at 0.4 Å.", "As the Fermi level rises through the gap, the defect's charge goes from 0 to −1. (0/−1) lies 1.14 eV above the valence-band top and 1.56 eV below the conduction-band bottom. No positive state was found to be stable in the gap (but no starting structure put a second hole into the first one's distortion).", "Counting from the valence-band top, the study from r²SCAN+rVV10's energies, in HSE06's gap of 2.0 eV, has (0/−1) at 0.79 eV. That puts (0/−1) 1.19 eV below HSE06's conduction-band bottom. That study's energy at a charge of 0 isn't plain r²SCAN's, whose self-interaction tends to spread a carrier. The trapped hole's energy is taken from its orbital, as calculated in the same structure without that carrier.", "At a charge of −1, it has 6 Sr at 2.77 to 2.83 Å, where Bi had 6 Sr at 3.28 Å. At a charge of 0, with one unpaired electron and 76% of the atoms' spin on one C, it has 6 Sr at 2.76 to 3.04 Å, where Bi had 6 Sr at 3.28 Å.", "With self-interaction taken out, the study in r²SCAN traps a hole 0.79 eV from the valence-band top, at a charge of 0. Methods can differ by half an eV or more on such a carrier, even on one structure."]}, "run_times": {"this_property": ["Our DFT code, r²SCAN DFPT permittivity and Born charges with their ground state (10 atoms, 36 k-points, further k-points of its own for the field's response): 2.6 min on 16 vCPUs (Intel Xeon).", "Our DFT code, RPA@r²SCAN dielectric matrix at one q-point with its ground state (10 atoms, 3 k-points, 1,833 empty bands, 150 eV screening cutoff): 2.0 min on 16 vCPUs (Intel Xeon).", "Our DFT code, DD-RSH-CAM single point (10 atoms, 30 k-points): 3.1 min on 16 vCPUs (Intel Xeon).", "Our DFT code, DD-RSH-CAM's screened stand-in single point with band energies (10 atoms, 30 k-points, bands at 1 k-point): 4.3 min on 16 vCPUs (Intel Xeon).", "Our DFT code, r²SCAN single point, 2 runs (10 atoms): 7 s (24 k-points) and 32 s (96 k-points) on 4 vCPUs.", "Our DFT code, r²SCAN single point with band energies (10 atoms, 24 k-points, bands at 74 k-points): 14 s on 16 vCPUs (Intel Xeon).", "Our DFT code, r²SCAN single point with band energies, 2 runs (10 atoms): 13 s (48 k-points, bands at 4 k-points) and 30 s (24 k-points, bands at 37 k-points) on 4 vCPUs (Intel Xeon).", "Our DFT code, HSE06 single point with band energies (10 atoms, 30 k-points, bands at 2 k-points): 2.5 min on 16 vCPUs (Intel Xeon).", "Our DFT code, r²SCAN DFPT Γ-point phonons, permittivity and Born charges with their ground state (10 atoms, 36 k-points, further k-points of its own for the field's response): 2.2 min on 16 vCPUs (Intel Xeon).", "pydefect, finite-size charge corrections, 15 runs: 2 to 4 s each on 4 vCPUs, summing to 35 s.", "Its runs, timed or not, include those on the perfect crystal, and the semilocal search for the defect's structures."]}}